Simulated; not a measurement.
{"formula": "YMg3Cu", "space_group": "Cmmm", "property": "optical response and colour of a metal", "method": {"name": "r²SCAN", "program": "dft", "known_error": "In our tests on 21 metals, its reflectance near 633 nm missed the measured one by 4 percentage points in the median, but by 19 to 28 in copper, TiN and AuAl₂, and in an earlier test by 38 in VN."}, "notes": ["The spectrum is that of independent particles, without local fields or spin–orbit coupling. The free electrons' damping isn't calculated, but taken as 0.1 eV. The transitions between bands are smeared by 0.1 eV, and their lifetimes, which would smooth peaks and dips, are left out.", "A reflectance is a flat surface's at normal incidence, and the colour is that of its mirror reflection in daylight. They and ε are means over polarisations. The film is free-standing and has that mean ε, and the sunlight is AM1.5G. The sphere is far smaller than the wavelength, and a value for a range is a mean over photon energy.", "r²SCAN puts the filled d bands of Cu too high, so any transitions from them begin too low, in a true metal by some tenths of an eV.", "The lowest plasmon is taken as the first energy at which ε₁ rises through zero with an ε₂ under 2, or under 5 if that zero is sharp. The strongest peak of energy loss can lie far higher. Over 8 eV ε₁ often grazes zero, so the plasmon can be many eV wide, and another zero could have counted. Its energy hasn't been tested against measurement."], "structure": {"cell": {"a": 8.252, "b": 12.167, "c": 4.342}, "sites": [["Y", "4i", 0, 0.2928, 0], ["Mg", "2a", 0, 0, 0], ["Mg", "2c", 0.5, 0, 0.5], ["Mg", "8q", 0.1957, 0.128, 0.5], ["Cu", "4g", 0.3151, 0, 0]], "relaxed_in": "r²SCAN", "starting_structure": "a calculated one from the Alexandria database"}, "values": {"unscreened_plasma_energy_of_free_electrons_eV": 3.87, "least_unscreened_plasma_energy_over_polarisations_eV": 2.9, "polarisation_of_plasmon_and_onset": "along c", "lowest_plasmon_eV": 11.5, "interband_onset_eV": null, "reflectance_percent": {"450 nm": 61, "550 nm": 68, "633 nm": 70, "650 nm": 71}, "permittivity_at_633_nm": {"ε1": -14, "ε2": 16}, "interband_ε2": {"0.5 eV": 82, "0.75 eV": 51, "1 eV": 46, "1.25 eV": 42, "1.5 eV": 29, "2 eV": 15, "3 eV": 7.1, "5 eV": 4.0}, "plasmonic_quality_−ε1/ε2_at_633_nm": 0.89, "colour_CIELAB": {"L*": 86, "a*": 0, "b*": 6, "C*": 6}, "sunlight_absorbed_by_an_opaque_piece_percent": 31, "daylight_through_a_10_nm_film_percent": 31, "width_of_hyperbolic_range_eV": 0.0, "absorption_of_a_small_sphere_in_water_um2_per_um3": {"400 to 700 nm": 23, "700 to 1350 nm": 3.7}, "mean_interband_ε2_from_800_to_2500_nm": 47}, "ground_state": {"method": "r²SCAN", "program": "dft", "energy_above_hull_meV_per_atom": 22, "magnetic_order": "none"}, "notes_on_the_results": {"notes": ["The free electrons' plasma energy is 3.87 eV (3.4 along a, 2.9 along b and 5.0 along c). The plasmon is given for light polarised along c, where the crystal conducts best. With the transitions between bands, the lowest plasmon lies at 11.50 eV, where that polarisation's ε₁ rises through zero and ε₂, with the free electrons' part, is 0.31.", "Up to 8 eV, the mean ε₂ of the transitions between bands has a local peak of 8.4 at 3.8 eV. For light polarised along c, the ε₂ of the transitions between bands is already over 1 at 0.3 eV, the lowest energy that is looked at, so no onset is given. A clear window, in which it stays under 1 just above the plasmon, is looked for only where the plasmon lies under 5 eV.", "At 633 nm, depending on the polarisation, it reflects 75% along a, 67% along b and 70% along c, a contrast of 8 points.", "Between 0.5 and 5 eV, a small sphere of it in water absorbs with its most prominent peak at 3.25 eV, where its cross-section for each volume is 55 μm² per μm³ and ε is −3.5 + 5.1i for the polarisation that absorbs most. By 5 eV that cross-section has risen further, to 127. The sphere's plasmon needs ε₁ near −3.5 and a small ε₂.", "From 0.48 eV to 0.74 eV, ε₁ is negative for one polarisation and positive for another, and that is the widest of several such stretches. But to count as hyperbolic it has to be larger in size than ε₂ in both, and no such range is 0.05 eV wide. Within that stretch it comes nearest at 0.60 eV, where ε is −48 + 69i along a, 11 + 82i along b and −70 + 60i along c."]}, "run_times": {"this_property": ["r²SCAN single point with independent-particle optics (10 atoms, 288 k-points, 144-point k-mesh for the optics, 134 bands, k·p interpolation between the k-points): 95 s on 4 vCPUs (AMD EPYC)."]}}